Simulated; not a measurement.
{"formula": "Co(AsF6)2", "space_group": "P-1", "property": "dielectric response", "method": {"name": "r²SCAN+U+rVV10 (U = 2.3 eV on Co) finite displacements for the vibrations and the Born charges, by forces and Berry phases, and HSE06 perturbation theory for the electronic permittivity, at 0 K, in its magnetic order", "program": "dft", "known_error": "In our tests of this method on magnetic insulators in which HSE06 gave a value, most of them with a U, the electronic permittivity was typically 5% from the measured one (12 crystals, whose mean errors reached 10%), and the static one typically 7% (15, many measured at room temperature, whose mean errors reached 21%), but no tested crystal was made of layers or chains."}, "notes": ["Perturbation theory here doesn't take r²SCAN with spin, so the electronic permittivity is HSE06's, on the same structure.", "The indices and the reflectance, at normal incidence, hold well below the gap and above the vibrations, and the polarisability is by Clausius and Mossotti's relation. A single permittivity is a mean over directions, and the single index and the reflectance follow from the mean electronic permittivity. The principal indices are listed lowest first, and the birefringence is their spread.", "Tensors have x along a and y in the plane of a and b, and a Born tensor is that of the atom at its site's listed position, with a row for each direction of the field. An element's sites are numbered in the structure's order.", "The listed frequencies are harmonic, at Γ and transverse, with each degenerate set given once. Stability away from Γ wasn't calculated.", "The remaining notes are on the crystal's structure and ground state.", "In our tests on five chlorides and bromides, the gap in r²SCAN with a U was up to 1.5 eV too narrow. We have tested no fluoride, whose gap may be several eV too narrow.", "r²SCAN+U+rVV10 can choose the wrong magnetic order, or give one to a crystal that really has none."], "values": {"static_permittivity": 4.29, "electronic_permittivity": 2.14, "ionic_permittivity": 2.15, "refractive_index": 1.46, "principal_refractive_indices": [1.458, 1.465, 1.471], "birefringence": 0.013, "reflectance_below_the_gap": 0.036, "electronic_polarisability_Å3_per_formula_unit": 11.6, "static_permittivity_tensor": [[4.22, -0.06, 0.07], [-0.06, 4.83, -0.16], [0.07, -0.16, 3.83]], "electronic_permittivity_tensor": [[2.14, 0, 0], [0, 2.16, 0], [0, 0, 2.13]], "born_charges_e": [{"site": "Co", "mean": 2.34, "tensor": [[2.31, -0.07, -0.24], [0.07, 2.59, -0.08], [0.18, -0.06, 2.11]]}, {"site": "As", "mean": 4.09, "tensor": [[4.09, 0.06, 0.18], [-0.06, 4.07, 0.02], [-0.2, 0, 4.1]]}, {"site": "F1", "mean": -0.76, "tensor": [[-0.67, 0.06, -0.17], [0.07, -0.63, 0.1], [-0.19, 0.14, -0.97]]}, {"site": "F2", "mean": -1.0, "tensor": [[-0.68, 0.11, 0.09], [0.12, -1.41, -0.57], [0.09, -0.49, -0.92]]}, {"site": "F3", "mean": -1.01, "tensor": [[-1.28, -0.46, 0.42], [-0.44, -0.89, 0.29], [0.39, 0.26, -0.87]]}, {"site": "F4", "mean": -0.75, "tensor": [[-0.89, -0.2, -0.01], [-0.19, -0.75, 0], [0.05, 0.02, -0.61]]}, {"site": "F5", "mean": -0.99, "tensor": [[-1.05, 0.32, -0.44], [0.32, -0.85, 0.34], [-0.35, 0.29, -1.05]]}, {"site": "F6", "mean": -0.75, "tensor": [[-0.68, 0.15, 0.06], [0.15, -0.84, -0.13], [0.11, -0.2, -0.74]]}], "infrared_active_frequencies_cm-1": [93, 104, 116, 191, 208, 216, 249, 263, 291, 344, 349, 357, 378, 395, 406, 500, 516, 600, 728, 735, 750], "permittivity_that_each_adds": [0.08, 0.03, 0.06, 0.35, 0.15, 0.07, 0.06, 0.08, 0.08, 0.19, 0.17, 0.09, 0.1, 0.11, 0.08, 0.08, 0.07, 0.12, 0.07, 0.06, 0.06], "other_optical_frequencies_cm-1": [80, 95, 105, 135, 143, 178, 244, 261, 267, 350, 361, 370, 372, 385, 416, 477, 487, 643, 727, 738, 772], "highest_polar_longitudinal_frequency_cm-1": 791}, "structure": {"cell": {"a": 4.825, "b": 5.192, "c": 8.333, "alpha": 74.59, "beta": 89.95, "gamma": 62.34}, "sites": [["Co", "1a", 0, 0, 0], ["As", "2i", 0.2591, 0.5064, 0.7382], ["F", "2i", 0.0196, 0.2719, 0.4316], ["F", "2i", 0.0031, 0.7215, 0.866], ["F", "2i", 0.0756, 0.2699, 0.7962], ["F", "2i", 0.4358, 0.7282, 0.7141], ["F", "2i", 0.4789, 0.7344, 0.0645], ["F", "2i", 0.4843, 0.7369, 0.3586]], "relaxed_in": "r²SCAN+U+rVV10 (U = 2.3 eV on Co)", "starting_structure": "a guess, made by putting other elements into another crystal's structure, and relaxing or resizing it with learned potentials"}, "ground_state": {"method": "r²SCAN+U+rVV10", "program": "dft", "energy_above_hull_meV_per_atom": 0, "magnetic_order": "antiferromagnetic"}, "notes_on_the_results": {"notes": ["Light that passes straight through the layers has indices of 1.464 and 1.470, which differ by 0.006.", "For a field straight across the layers the static permittivity is 3.83. Of the 2.15 that the ions add to the mean permittivity, 0.35 comes from the vibration at 191 cm⁻¹ (kinetic energy 56% Co and 43% F) and 0.19 from that at 344 cm⁻¹ (75% F and 24% As). The polar vibrations' mean frequency, weighted by what each adds and taken over inverse squares, is 255 cm⁻¹. That leaves out those under 104 cm⁻¹, which together add only 0.08.", "The lowest optical vibration's kinetic energy is 65% F and 35% As, and the highest one's 76% F and 24% As.", "The structure's symmetry forbids piezoelectricity.", "For comparison, the crystal was relaxed again and calculated wholly in PBEsol, with a U of 3.32 eV on Co, without dispersion forces. Its volume there is 17.9% larger. Its gap on the k-mesh is then 3.49 eV. That gives a mean electronic permittivity of 2.13 and a static one of 4.12, with the lowest vibration at 59 cm⁻¹. That relaxation, and any run in PBEsol with phonons or Berry phases, count in this record's times, but not in its values."]}, "run_times": {"this_property": ["r²SCAN+U+rVV10 finite-difference Γ-point phonons with their ground state (30 atoms, 36 k-points, spin-polarised): 21 min on 16 vCPUs (Intel Xeon).", "r²SCAN+U+rVV10 single point with Berry-phase polarisation, 46 runs (30 atoms, 45 k-points, spin-polarised): 13 to 93 s each on 16 vCPUs, summing to 34 min.", "HSE06 single point (30 atoms, 12 k-points, spin-polarised): 6.1 min on 16 vCPUs (Intel Xeon).", "HSE06 DFPT permittivity and Born charges with their ground state (30 atoms, 12 k-points, further k-points of its own for the field's response, spin-polarised): 3.4 min on 32 vCPUs (AMD EPYC).", "PBEsol+U single point, 2 runs (30 atoms, 36 k-points, spin-polarised): 8 to 13 s each on 16 vCPUs (AMD EPYC).", "PBEsol+U search for the lowest filling of the orbitals (30 atoms, 12 k-points, spin-polarised, light settings): 2.2 min on 4 vCPUs (Intel Xeon).", "PBEsol+U relaxation, 3 runs (30 atoms, spin-polarised): from 33 s (24 k-points, 2 steps) to 67 s (108 k-points, 2 steps) on 16 vCPUs, summing to 2.6 min.", "PBEsol+U single point with band energies, 2 runs (30 atoms, 108 k-points, spin-polarised): 18 s (bands at 21 k-points) and 75 s (bands at 69 k-points) on 16 vCPUs.", "PBEsol+U DFPT Γ-point phonons, permittivity and Born charges with their ground state (30 atoms, 24 k-points, spin-polarised): 78 min on 16 vCPUs (Intel Xeon).", "Together these used 40 vCPU-hours."]}}